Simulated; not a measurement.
{"formula": "BaBi2B4O10", "space_group": "P2_1/c", "property": "point defect", "of": {"defect": "O vacancy", "site": ["O", "4e", 0.4385, 0.124, 0.4054]}, "method": {"name": "r²SCAN supercell at one k-point, searched from several starting structures in PBEsol, corrected for its size, and set against HSE06's band edges", "program": "VASP 6.6.1, with our DFT code for the band edges and the permittivity, and pydefect 0.10.1 for the correction", "known_error": "Seven anion vacancies' levels were 0.6 eV from measured ones on average; formation energies were 0.5 eV off for Schottky and Frenkel pairs, nearly all in halides, and a like calculation of neutral oxygen vacancies was 0.8 eV off."}, "notes": ["The remaining notes are on the crystal's structure and ground state.", "With spin–orbit coupling a gap in r²SCAN is usually too narrow, so it needn't be nearer the real one than the gap without."], "caution": "Some of these results are doubtful; see the notes after them.", "structure": {"cell": {"a": 10.173, "b": 6.392, "c": 12.491, "beta": 102.99}, "sites": [["Ba", "4e", 0.1276, 0.0936, 0.3765], ["Bi", "4e", 0.273, 0.6493, 0.6283], ["Bi", "4e", 0.4834, 0.178, 0.6169], ["B", "4e", 0.0063, 0.1094, 0.1048], ["B", "4e", 0.1971, 0.1292, 0.659], ["B", "4e", 0.2166, 0.5842, 0.3276], ["B", "4e", 0.3879, 0.2049, 0.8297], ["O", "4e", 0.0556, 0.5818, 0.6374], ["O", "4e", 0.0889, 0.2353, 0.5766], ["O", "4e", 0.1264, 0.6641, 0.3996], ["O", "4e", 0.1323, 0.0083, 0.73], ["O", "4e", 0.2733, 0.5024, 0.0966], ["O", "4e", 0.2874, 0.7272, 0.7982], ["O", "4e", 0.2889, 0.2124, 0.2257], ["O", "4e", 0.313, 0.0653, 0.8885], ["O", "4e", 0.4385, 0.124, 0.4054], ["O", "4e", 0.4959, 0.0965, 0.7901]], "relaxed_in": "r²SCAN", "starting_structure": "a calculated one from the Materials Project"}, "values": {"host_band_gap_eV": 4.7, "stable_charges": [2, 1, 0], "further_charges_may_be_stable": true, "transition_levels": [{"charges": "+2/+1", "above_valence_band_eV": 2.63, "below_conduction_band_eV": 2.07}, {"charges": "+1/0", "above_valence_band_eV": 2.8, "below_conduction_band_eV": 1.9}], "formation_energy_with_fermi_level_at_valence_band_top_eV": {"+2": -3.13, "+1": -0.5, "0": 2.3}, "formation_energy_with_fermi_level_in_mid_gap_eV": 1.57, "growth_for_these_energies": {"favours_the_defect": "most", "chemical_potentials_from_elements_at_0_K_eV": {"O": -2.31}, "in_equilibrium_with": ["elemental Bi", "solid BaB₄O₇ from the Materials Project"]}, "opposite_growth": {"chemical_potentials_from_elements_at_0_K_eV": {"O": -1.1}, "in_equilibrium_with": ["O₂ gas at 1000 K and 1 bar"], "adds_to_formation_energy_eV": 1.21}, "unpaired_electrons": {"+2": 0, "+1": 1, "0": 0}, "capture_of_a_carrier": {"charge_before": 1, "captures": "hole", "zero_phonon_line_eV": 2.63, "relaxation_energy_eV": 1.53, "mean_phonon_energy_meV": 39, "huang_rhys_factor": null, "classical_barrier_to_nonradiative_capture_eV": 0.2, "emission_peak_if_radiative_eV": 1.1, "emission_width_at_300_K_eV": 0.72}}, "ground_state": {"method": "r²SCAN", "program": "our DFT code", "energy_above_hull_meV_per_atom": 0, "magnetic_order": "none"}, "notes_on_the_results": {"notes": ["Charges from +2 to 0 were calculated, in a supercell of 136 atoms whose images lie 12.0 Å apart. There, at one mean-value k-point, away from Γ, VASP relaxed seven defect structures with PBEsol, and then, with r²SCAN, the best at each charge that the defect held. A relaxation stops, often at its first step in the second functional, once it is predicted to gain under 4 meV more in the first or 8 meV in the second, and that gain is counted. One that runs out of steps may have up to 50 meV left. The size correction (after Kumagai and Oba) uses a static permittivity of 11.1 to 16.0 by axis. Of three sites it is on the one that is lowest at a charge of +2, by 0.04 and 0.41 eV in PBEsol. Its other charges were started only there, and on another site its levels may differ. Of the ten sites that O has, only three were calculated.", "Aligned by the mean electrostatic potential, HSE06's valence-band top lies 0.59 eV below r²SCAN's, and its conduction-band bottom 0.22 eV above r²SCAN's, whose gap is 3.89 eV with the supercell's settings. These values leave out spin–orbit coupling, which narrows the ground state's gap by 0.41 eV. Unless it is said below, a deep level stays put while those edges move, so its depth changes by that edge's shift.", "At a charge of +2, its nearest B (at first 1.46 Å away) moves about 0.45 Å outwards. At a charge of +1, with one unpaired electron and 70% of the atoms' spin on one Bi, its nearest B (at first 1.46 Å away) moves about 0.45 Å outwards. At a charge of 0, its nearest B (at first 1.46 Å away) moves about 0.35 Å outwards.", "At a charge of +1 the defect can capture a hole from the valence-band top, which frees 2.63 eV. The atoms then move, by 8.9 amu^½ Å in mass-weighted distance, and give 1.53 eV to phonons, so the emission peaks at 1.10 eV. Of that relaxation, 0.32 eV is the correction for the cell's size, mostly for the ions' polarisation beyond it. The motion and its forces are only those within the cell. By the forces that set off that motion, the phonons' mean energy is 39 meV, and so the Huang–Rhys factor is 39. That makes the band 0.58 eV wide at half its height in the cold, and 0.72 eV at 300 K. The two states' parabolas cross 0.20 eV up, which is the classical barrier to capture without light. Any error in HSE06's gap passes into these energies. Stiff modes rule the phonons' mean energy, and far softer ones the atoms' motion, so that Huang–Rhys factor can't be trusted. The hole is taken from its band's edge, though by this method it first traps itself in this crystal, by 0.51 eV, which would lower the zero-phonon line by as much. In our tests in GaN, this method's emission peaks were 0.15 to 0.9 eV too low.", "No run was made at a negative charge, since the search stops where PBEsol shows no level of the defect's own for more electrons, so such a state isn't ruled out.", "O₂ is taken as no richer than at 1000 K and 1 bar, and all else is at 0 K. With the Fermi level less than 1.56 eV above the valence-band top its energy is below zero, so it would form until it had pushed the Fermi level back.", "The charge +1 is stable by only 0.09 eV, which is within this method's error, so it may not be stable at all. In such a compound of Bi, HSE06's gap may be too wide as well as too narrow, and the levels' depths err with it. The edges' error also passes into the formation energies of charged states, and of those with a shallow or localised carrier.", "The remaining notes are on the crystal's structure and ground state.", "The ground state's band edges weren't searched for again with spin–orbit coupling, so its gap with that may be too wide.", "Without spin–orbit coupling, a wide gap in r²SCAN of an oxide of Bi is typically within about 10% of the measured edge of absorption."]}, "run_times": {"this_property": ["Our DFT code, r²SCAN single point (68 atoms, 18 k-points): 20 s on 16 vCPUs (AMD EPYC).", "Our DFT code, HSE06 single point with band energies (68 atoms, 12 k-points, bands at 2 k-points): 6.1 min on 32 vCPUs (AMD EPYC).", "Our DFT code, r²SCAN single point with band energies (68 atoms, 30 k-points, bands at 4 k-points): 18 s on 16 vCPUs (AMD EPYC).", "Our DFT code, r²SCAN DFPT Γ-point phonons, permittivity and Born charges with their ground state (68 atoms, 18 k-points, further k-points of its own for the field's response): 7.0 min on 16 vCPUs (AMD EPYC).", "pydefect, finite-size charge corrections, 10 runs: 2 to 4 s each on 4 vCPUs (AMD EPYC), summing to 34 s.", "Its runs, timed or not, include those on the perfect crystal, and any on an element, but not those behind its hull of competing phases."]}}